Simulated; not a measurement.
{"what": "The passage of one In atom through monolayer 1H-WSe₂ with no defect, at 2% biaxial tension.", "series": ["Metals through monolayer 1H-WSe₂ with no defect, at 2% biaxial tension (the metal changes)", "In through monolayer 1H-WSe₂ with no defect, under biaxial tension (the strain changes)"], "method": "Plane-wave PAW DFT in our DFT code, with a smooth cutoff about 450 eV, Gaussian smearing of 0.01 eV, a dipole correction and a search for lower electronic states at each minimum and top. Structures, and every value that names no other method, are from r²SCAN+rVV10 on Γ alone, at its own lattice constant. The values of HSE06+rVV10, rev-vdW-DF2, RPBE are single points at those structures, and not their own minima or saddles. HSE06's rVV10 has our DFT code's own fitted damping. RPBE has no dispersion. Each value under energies includes the change that r²SCAN+rVV10 gave on a Γ-centred 3×3 k-mesh. The periodic cell is neutral, with one guest, and the sheet free-standing, with no substrate, metal film or field. Energies are static, with no zero-point or thermal terms, and with collinear spin and no spin–orbit coupling.", "search": "The learned potential PET-MAD-S 1.6 proposed the structures: it dropped the atom on up to ten spots of each face (or of one, where they're alike) and put it at 16 random places in the sheet, all within 2.5 Å of the cell's middle, and relaxed 8 ways through, of which 2 had their minima relaxed in DFT. The minima and tops given here were then relaxed in r²SCAN+rVV10, with every atom free and the cell fixed, the tops by a climbing elastic band. The atom was also dropped on any of the usual sites that those lacked in r²SCAN+rVV10 itself. The path is the lowest over all those hops, which may be joined through copies by symmetry. Hops that looked far lower than the highest weren't climbed. No path was tried on which the atom stays behind in place of one of the sheet's, so a lower route may exist.", "lab_check": "The barriers are unchecked, as we found no measured one for a metal's passage through a known opening. Against related measurements, mostly on supported sheets or bulk crystals, r²SCAN+rVV10 missed two of our marks. Taking a top under the free atom's energy plus 0.3 eV as passable, it gave 4 of 5 reported outcomes (3 of them inferred with DFT's help), but not the only one that was blocked, Au at bilayer silica. For K on graphene it gave a binding 46% (0.46 eV) stronger, and a height just over 7% lower, than those on graphite, against marks of 25% and 7%. It met our marks on 6 bond lengths in graphene's holes (1.2% off on average; 4 are EXAFS fits of N-doped carbon powders) and on adatoms' sites and magnetism (5 of 6 right, but not Co's site).", "known_errors": "The search can miss a lower path or minimum. A second one, with other random starts and twice the effort, moved 5 of 58 random cases' barriers by over 0.1 eV: one down by 0.4 eV (53%), and four up by 8 to 14%. Another learned potential led DFT to a barrier over 0.1 eV lower in 2 of 27 (by 4 to 5%), and to such a deeper minimum in 1 of 28 (by 7% of its binding). Cells about twice as large moved 10 barriers by 0.05 eV on average (1.5% of their mean, but 45% of the smallest), and their binding energies by up to 7%, though the cases that depend most on the k-mesh weren't among them. In 4 cases VASP, on the same structures, differed by up to 0.02 eV in the barrier (at most 8%) and up to 0.13 eV in the binding energy (29% of that one).", "definitions": "A minimum counts if the guest has pulled none of the sheet's atoms from its place, or else only where no other was found. A landing is the lowest such one that an atom dropped from that side relaxed into, which can lie within the sheet, or at which the proposed paths stopped at over 2.2 Å from the middle on that side, if the way from there has the same top. A barrier is the path's top over that landing, so it leaves out the energy to get away again afterwards. The binding energy is the free atom's and the empty sheet's, less that of the deepest minimum that counts, which needn't lie on the path. A height is over the sheet's middle plane, as that lies about the atom. The solid metal is tetragonal In.", "empty_sheet": {"cell": "W27Se54", "unstrained_lattice_constant_A": 3.299, "faces_are_alike": true, "widest_straight_channel_radius_to_the_nuclei_A": 1.94, "cell_moment_muB": {"r²SCAN+rVV10": 0.0, "HSE06+rVV10": 0.0, "rev-vdW-DF2": 0.0, "RPBE": 0.0}, "highest_filled_and_lowest_empty_level_from_the_upper_vacuum_eV": {"r²SCAN+rVV10": [-5.44, -3.98], "HSE06+rVV10": [-5.65, -3.86]}}, "free_atom_moment_muB": {"r²SCAN+rVV10": 1.0, "HSE06+rVV10": 1.0, "rev-vdW-DF2": 1.0, "RPBE": 1.0}, "energies": {"barrier_from_above_eV": {"r²SCAN+rVV10": 4.45, "HSE06+rVV10": 4.26, "rev-vdW-DF2": 4.6, "RPBE": 4.85}, "binding_energy_eV": {"r²SCAN+rVV10": 1.09, "HSE06+rVV10": 1.16, "rev-vdW-DF2": 0.95, "RPBE": 0.33}, "top_over_the_free_atom_eV": {"r²SCAN+rVV10": 3.36, "HSE06+rVV10": 3.1, "rev-vdW-DF2": 3.65, "RPBE": 4.52}, "deepest_minimum_over_the_solid_metal_eV": {"r²SCAN+rVV10": 1.56}, "top_over_the_solid_metal_eV": {"r²SCAN+rVV10": 6.01}}, "agreement": {"barrier_from_above": "The 4 functionals span 0.59 eV (13% of r²SCAN+rVV10's value), and agree on the sign.", "binding_energy": "The 4 functionals span 0.83 eV (76% of r²SCAN+rVV10's value), and agree on the sign.", "top_over_the_free_atom": "The 4 functionals span 1.42 eV (42% of r²SCAN+rVV10's value), and agree on the sign."}, "rates": {"about": "log₁₀ of the passages a second of an atom at the upper landing, by Arrhenius's law with an assumed, and not calculated, attempt frequency of 10¹³ per second. It leaves out getting away on the far side, and the atom's leaving by easier ways.", "at_100_C": {"r²SCAN+rVV10": -47.1, "HSE06+rVV10": -44.5, "rev-vdW-DF2": -49.1, "RPBE": -52.5, "spread_in_decades": 8.0}, "at_400_C": {"r²SCAN+rVV10": -20.3, "HSE06+rVV10": -18.9, "rev-vdW-DF2": -21.4, "RPBE": -23.3, "spread_in_decades": 4.4}}, "landing_from_above": {"height_A": 3.82, "nearest_neighbours_A": {"Se": [2.97, 2.97, 2.97]}, "guest_hirshfeld_moment_muB": 0.0, "guest_bader_charge_e": 0.67, "largest_move_of_a_sheet_atom_A": 0.05, "cell_moment_muB": {"r²SCAN+rVV10": 1.0, "HSE06+rVV10": 1.0, "rev-vdW-DF2": 1.0, "RPBE": 1.0}, "about_the_moments": "On the finer k-mesh r²SCAN+rVV10 gives the cell 0.56 μB, so these moments, and the splitting of any levels, come partly from the coarser one.", "highest_filled_and_lowest_empty_level_from_the_upper_vacuum_eV": {"r²SCAN+rVV10": [-3.71, -3.63], "HSE06+rVV10": [-3.75, -3.49]}}, "top_of_the_path": {"height_A": 1.26, "nearest_neighbours_A": {"Se": [2.41, 2.5], "W": [2.65, 2.87, 3.15]}, "guest_hirshfeld_moment_muB": 0.08, "guest_bader_charge_e": 0.78, "sheet_bonds_opened": ["Se–W from 2.54 to 4.65 Å", "Se–W from 2.54 to 3.09 Å", "Se–W from 2.54 to 3.05 Å"], "sheet_bonds_made": ["Se–W from 4.22 to 2.95 Å", "Se–W from 4.22 to 2.91 Å"], "largest_move_of_a_sheet_atom_A": 1.29, "cell_moment_muB": {"r²SCAN+rVV10": 1.0, "HSE06+rVV10": 1.0, "rev-vdW-DF2": 1.0, "RPBE": 1.0}, "highest_filled_and_lowest_empty_level_from_the_upper_vacuum_eV": {"r²SCAN+rVV10": [-4.72, -4.21], "HSE06+rVV10": [-4.97, -4.08]}, "energy_of_bending_the_sheet_alone_eV": 6.16}, "path": {"about": "From above to below, in r²SCAN+rVV10, without the finer mesh. Energies count from the landing from above, and the images' include the smearing's entropy.", "steps": [{"minimum_eV": 0.0, "height_A": 3.82, "nearest_neighbours_A": {"Se": [2.97, 2.97, 2.97]}}, {"hop": "climbed", "top_eV": 4.53, "images_height_A": [3.82, 3.34, 2.72, 2.06, 1.6, 1.26, 0.78, 0.38, -0.0], "images_eV": [0.0, 0.9, 3.38, 4.1, 4.42, 4.53, 3.94, 3.51, 3.36], "images_cell_moment_muB": [1.0, 1.0, 1.0, 1.0, 1.0, 1.0, 1.0, 1.0, 1.0]}, {"minimum_eV": 3.36, "height_A": -0.0, "nearest_neighbours_A": {"Se": [2.53, 2.53], "W": [2.54, 2.75, 3.08]}}, {"hop": "a copy of another by symmetry", "top_eV": 4.53, "images_height_A": [0.0, -0.38, -0.78, -1.26, -1.6, -2.06, -2.72, -3.34, -3.82], "images_eV": [3.36, 3.51, 3.94, 4.53, 4.42, 4.1, 3.38, 0.9, 0.0], "images_cell_moment_muB": [1.0, 1.0, 1.0, 1.0, 1.0, 1.0, 1.0, 1.0, 1.0]}, {"minimum_eV": 0.0, "height_A": -3.82, "nearest_neighbours_A": {"Se": [2.97, 2.97, 2.97]}}], "higher_paths_tops_eV": [4.8]}, "structures": {"about": "Cartesian positions in Å, from r²SCAN+rVV10, of the guest and of 24 of the sheet's atoms about its way.", "cell": [[15.143, 8.743, 0.0], [-15.143, 8.743, 0.0], [0.0, 0.0, 17.0]], "empty": ["W 5.05 -0.97 0.00", "W 3.37 1.94 0.00", "Se 5.05 0.97 1.64", "Se 5.05 0.97 -1.64", "W 0.00 1.94 0.00", "Se 1.68 0.97 1.64", "Se 1.68 0.97 -1.64", "Se 0.00 3.89 1.64", "Se -1.68 -4.86 1.64", "Se -1.68 -4.86 -1.64", "W 0.00 -3.89 0.00", "Se 1.68 -4.86 1.64", "Se 1.68 -4.86 -1.64", "W -1.68 -0.97 0.00", "Se 0.00 -1.94 1.64", "Se 0.00 -1.94 -1.64", "W 3.36 -3.89 0.00", "W 1.68 -0.97 0.00", "Se 3.37 -1.94 1.64", "Se 3.37 -1.94 -1.64", "Se -3.37 -1.94 1.64", "Se -3.37 -1.94 -1.64", "Se -1.68 0.97 1.64", "Se -1.68 0.97 -1.64"], "landing_from_above": ["In 1.68 -0.97 3.84", "W 5.07 -0.95 0.01", "W 3.40 1.95 0.01", "Se 5.07 0.99 1.65", "Se 5.06 0.98 -1.64", "W -0.03 1.95 0.01", "Se 1.68 1.02 1.64", "Se 1.68 0.97 -1.61", "Se -0.01 3.90 1.64", "Se -1.69 -4.87 1.64", "Se -1.68 -4.86 -1.64", "W 0.01 -3.92 0.01", "Se 1.68 -4.88 1.65", "Se 1.68 -4.87 -1.64", "W -1.71 -0.95 0.01", "Se -0.04 -1.97 1.64", "Se 0.00 -1.94 -1.61", "W 3.36 -3.92 0.01", "W 1.68 -0.97 0.03", "Se 3.41 -1.97 1.64", "Se 3.36 -1.94 -1.61", "Se -3.38 -1.94 1.64", "Se -3.37 -1.94 -1.64", "Se -1.71 0.98 1.65", "Se -1.69 0.98 -1.64"], "top_of_the_path": ["In 1.53 -1.97 1.49", "W 5.29 -1.16 -0.06", "W 3.27 2.28 -0.09", "Se 4.92 0.94 1.47", "Se 4.93 0.92 -1.67", "W -0.09 2.07 -0.02", "Se 1.64 1.18 1.60", "Se 1.63 1.20 -1.77", "Se -0.02 4.00 1.61", "Se -1.87 -5.01 1.77", "Se -1.66 -4.80 -1.54", "W -0.11 -3.99 0.30", "Se 1.70 -5.01 1.84", "Se 1.62 -4.81 -1.43", "W -1.84 -0.95 0.21", "Se -0.74 -2.14 2.29", "Se 0.20 -1.77 -1.02", "W 3.48 -4.06 0.16", "W 2.77 -0.29 -0.14", "Se 3.97 -2.18 1.94", "Se 3.52 -2.18 -1.62", "Se -3.61 -1.99 1.71", "Se -3.34 -1.96 -1.57", "Se -1.73 1.08 1.69", "Se -1.70 0.90 -1.58"]}, "run_times": ["relaxation with r²SCAN+rVV10 in our DFT code (3 atoms): 8 s on 8 vCPUs (AMD EPYC).", "starting structures, relaxed by the learned potential PET-MAD-S 1.6 (81 atoms): 60 s on 4 vCPUs (AMD EPYC).", "r²SCAN+rVV10 relaxations in our DFT code, with searches for lower electronic states, 10 runs (81 to 82 atoms): 178 to 1,993 s each on 16 vCPUs (AMD EPYC, AMD EPYC 9755, Intel Xeon).", "a search for resting places and paths, by the learned potential PET-MAD-S 1.6 (82 atoms): 781 s on 8 vCPUs (AMD EPYC).", "r²SCAN+rVV10 climbing elastic band in our DFT code, with a search for lower electronic states at its top, 3 runs (82 atoms): 3,827 to 5,377 s each on 16 vCPUs (AMD EPYC, Intel Xeon).", "single points in our DFT code, with searches for lower electronic states, by r²SCAN+rVV10, rev-vdW-DF2, RPBE, 4 runs (1 to 82 atoms): 237 to 3,106 s each on 16 vCPUs (AMD EPYC, AMD EPYC 9755).", "HSE06+rVV10 single point in our DFT code, started from r²SCAN+rVV10's, with searches for lower electronic states, 3 runs (1 to 82 atoms): 30 to 133 s each on one H100.", "single points in our DFT code, with searches for lower electronic states, by r²SCAN+rVV10 (81 atoms): 423 s on 16 vCPUs (AMD EPYC).", "HSE06+rVV10 single point in our DFT code, started from r²SCAN+rVV10's, with searches for lower electronic states (81 atoms): 38 s on one H200.", "r²SCAN+rVV10 relaxation of the solid metal in our DFT code (1 atoms): 17 s on 8 vCPUs (AMD EPYC)."]}